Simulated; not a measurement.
{"formula": "V2Co9Ga", "space_group": "P4/mmm", "property": "relaxed structure and formation energy", "method": {"name": "r²SCAN", "program": "dft", "known_error": "On magnetic metals in our tests, it missed measured formation enthalpies by 0.08 eV per atom and volumes by 2% on average. Its competing phases and elements may have used any of our builds. Put on one zero, their energies agreed within 0.13 meV per atom in nine of ten, but about one magnetic run in fifty ended in another state."}, "notes": ["A learned potential took the relaxation's first steps, and DFT finished it. No distortion of lower symmetry was looked for, except any that an order of spins or orbitals brings, so the crystal may be unstable against one.", "The hull is built from a list of measured and predicted phases of these elements, in the same method. Most of those were relaxed by a learned potential and then loosely by DFT, which in a few left the potential's cell as it was.", "In our tests the cohesive energies of 22 transition metals missed by 0.4 eV per atom on average, and a compound carries its elements' errors in proportion.", "The states at the Fermi level are averaged over about 0.1 eV.", "A label such as Co1 counts that element's sites, in the structure's order.", "The formation energy is relative to bcc V, ferromagnetic fcc Co (lower in r²SCAN than its usual form) and α-Ga.", "Our list of phases has no other structure of this formula, so none was compared.", "r²SCAN puts the magnetic metals Cr, Fe and Co too low in energy beside many of their compounds, so one that has been made can seem unstable, most of all where that element is among its competing phases. In our tests, the formation energies of CoSb, Co₂P, Zr₂Co, HfCo₂, FeGe, FeSi and Cr₃Si lay about 0.1 to 0.2 eV per atom above measured ones, but those of Pt's alloys with Cr or Fe (CrPt₃, FePt, FePt₃ and Fe₃Pt) lay about as far below.", "r²SCAN can give a metal moments that are too large, or that the real one lacks, and can choose the wrong order."], "values": {"formation_energy_eV_per_atom": -0.025, "energy_above_hull_meV_per_atom": 107, "cohesive_energy_eV_per_atom": 4.59, "band_gap_eV": 0.0, "states_at_fermi_level_per_eV_per_atom": 0.73, "unenhanced_sommerfeld_coefficient_mJ_per_K2_per_mol_of_atoms": 1.71, "density_g_per_cm3": 8.8, "volume_Å3_per_atom": 11.03, "magnetic_order": "ferrimagnetic", "kind_of_order_is_decided_in_this_method": true, "net_moment_μB_per_formula_unit": 8.08, "dimensions_of_bonding": 3, "is_polar": false, "nearest_neighbours_Å": {"V–Co": 2.45, "Co–Co": 2.46, "Co–Ga": 2.48}, "neighbours": {"V": "12 Co (4 at 2.45, 4 at 2.49 and 4 at 2.56 Å) [cuboctahedron]", "Co1": "8 Co at 2.48 Å and 4 Ga at 2.56 Å [cuboctahedron]", "Co2": "8 Co (4 at 2.48 and 4 at 2.56 Å) and 4 V at 2.49 Å [cuboctahedron]", "Co3": "8 Co (4 at 2.46 and 4 at 2.48 Å) and 4 V at 2.56 Å [cuboctahedron]", "Co4": "2 V at 2.45 Å, 8 Co (2 at 2.46, 2 at 2.48 and 4 at 2.56 Å) and 2 Ga at 2.48 Å [cuboctahedron]", "Ga": "12 Co (8 at 2.48 and 4 at 2.56 Å) [cuboctahedron]"}, "shortest_distances_of_other_pairs_Å": {"V–Ga": 3.35, "V–V": 3.41, "Ga–Ga": 3.62}, "lowest_mixture_of_other_formulas": [{"formula": "Co", "share_of_atoms": 0.5}, {"formula": "Co2VGa", "space_group": "Fm-3m", "share_of_atoms": 0.333, "formation_energy_eV_per_atom": -0.318, "structure_is_from": "the Materials Project"}, {"formula": "VCo", "space_group": "Pm-3m", "share_of_atoms": 0.167, "formation_energy_eV_per_atom": -0.155, "structure_is_from": "the Materials Project"}], "energy_above_that_mixture_meV_per_atom": 107}, "structure": {"cell": {"a": 3.619, "c": 10.11}, "sites": [["V", "2g", 0, 0, 0.3314], ["Co", "1c", 0.5, 0.5, 0], ["Co", "2e", 0, 0.5, 0.5], ["Co", "2h", 0.5, 0.5, 0.3328], ["Co", "4i", 0, 0.5, 0.1683], ["Ga", "1a", 0, 0, 0]], "relaxed_in": "r²SCAN", "before_relaxation": {"source": "a calculated one from the Alexandria database", "space_group": "P4/mmm", "cell": {"a": 3.557, "c": 10.619}, "sites": [["V", "2g", 0, 0, 0.3318], ["Co", "1c", 0.5, 0.5, 0], ["Co", "2e", 0, 0.5, 0.5], ["Co", "2h", 0.5, 0.5, 0.3349], ["Co", "4i", 0, 0.5, 0.1704], ["Ga", "1a", 0, 0, 0]]}}, "run_times": {"relaxation_and_ground_state": ["The learned potential PET-OMat, first guess at the structure, which DFT may not use (12 atoms): 10 s on 4 vCPUs (AMD EPYC).", "r²SCAN single point, 2 runs (12 atoms, spin-polarised): 46 s (100 k-points) and 66 s (324 k-points, light settings) on 4 vCPUs (AMD EPYC).", "r²SCAN relaxation, 4 runs (12 atoms, spin-polarised, 8 steps): from 21 s (288 k-points) to 37 s (726 k-points) on 16 vCPUs (AMD EPYC), summing to 1.8 min.", "r²SCAN single point, 84 runs (12 atoms, light settings): from 11 s (324 k-points) to 4.2 min (324 k-points, spin-polarised) on 4 vCPUs (AMD EPYC), summing to 1.8 h.", "r²SCAN single point, 3 runs (spin-polarised): from 18 s (12 atoms, 726 k-points) to 51 s (24 atoms, 200 k-points, light settings) on 16 vCPUs (AMD EPYC), summing to 93 s.", "r²SCAN single point with band energies (12 atoms, 726 k-points, bands at 164 k-points, spin-polarised): 30 s on 16 vCPUs (AMD EPYC).", "Together these used 8.4 vCPU-hours."]}}